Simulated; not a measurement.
{"formula": "Na3SmEr2Te6", "space_group": "C2/m", "property": "effective masses", "method": {"name": "r²SCAN+rVV10 without spin–orbit coupling or phonons, as the bare bands' conductivity masses, averaged over each edge's carriers at 300 K", "program": "Our DFT code and BoltzTraP2 26.3.1", "known_error": "We have no test with 4f electrons in the core, and in our tests against HSE06 with spin–orbit coupling, r²SCAN's mean masses were 8% off for the electrons of 12 semiconductors and 13% off for the holes of nine, which were mostly too light."}, "notes": ["A carrier's mass is the harmonic mean over directions.", "The distance to the next band is the least at one k-point, among the states within 0.1 eV of the edge.", "Spin–orbit coupling on its heavy atoms can change the masses markedly.", "Real 4f levels, which are left out, can lie within the gap, and then take the place of a band edge.", "Coordinates of k are in the reciprocal axes of the conventional cell.", "The remaining notes are on the crystal's structure and ground state.", "Sm and Er are calculated as trivalent, with their 4f electrons held in the core, so those moments and levels are left out. Their PAW files are pslibrary's, regenerated with an added f projector that was set by agreement with VASP.", "Sm's empty 4f level may really lie below the conduction band, and narrow the gap.", "The gap in r²SCAN+rVV10 is typically 20 to 30% too narrow, by our tests.", "With spin–orbit coupling a gap in r²SCAN+rVV10 is usually too narrow, so it needn't be nearer the real one than the gap without.", "The ground state's values with spin–orbit coupling are our DFT code's without it, plus the changes that VASP finds in r²SCAN, since our DFT code can't add it with our PAW files that hold 4f electrons in the core."], "caution": "The crystal's structure or ground state is in some doubt; see the notes after the results.", "values": {"electron_mass_mₑ": 0.45, "electron_masses_by_direction_mₑ": {"along a": 0.39, "along b": 0.4, "normal to the ab plane": 0.62}, "electron_density_of_states_mass_mₑ": 1.3, "effective_density_of_conduction_states_at_300_K_per_cm3": 3.5e+19, "conduction_bottom_at": "zone-boundary point k = (0.5, 0.5, −0.5)", "distance_to_the_next_conduction_band_eV": 0.3, "hole_mass_mₑ": 0.52, "hole_masses_by_direction_mₑ": {"along a": 0.37, "along b": 0.37, "normal to the ab plane": 2.4}, "hole_density_of_states_mass_mₑ": 1.0, "effective_density_of_valence_states_at_300_K_per_cm3": 2.6e+19, "valence_top_at": "Γ", "distance_to_the_next_valence_band_eV": 0.0}, "structure": {"cell": {"a": 7.607, "b": 13.178, "c": 7.846, "beta": 108.86}, "sites": [["Na", "2a", 0, 0, 0], ["Na", "4g", 0, 0.3358, 0], ["Sm", "2d", 0, 0.5, 0.5], ["Er", "4h", 0, 0.167, 0.5], ["Te", "4i", 0.2381, 0, 0.7352], ["Te", "8j", 0.2486, 0.33, 0.7355]], "relaxed_in": "r²SCAN+rVV10", "starting_structure": "a calculated one from the Alexandria database"}, "ground_state": {"method": "r²SCAN+rVV10", "program": "our DFT code", "energy_above_hull_meV_per_atom": 2, "magnetic_order_without_4f_moments": "none"}, "notes_on_the_results": {"notes": ["Two bands meet at the valence top, to within 5 meV.", "The remaining notes are on the crystal's structure and ground state.", "The ground state's band edges weren't searched for again with spin–orbit coupling, so its gap with that may be too wide."]}, "run_times": {"this_property": ["Our DFT code, r²SCAN+rVV10 single point with band energies, 6 runs (12 atoms, 3×3×3 k-mesh): from 9 s (bands at 281 k-points) to 97 s (bands at 262 k-points) on 16 vCPUs, summing to 3.4 min.", "BoltzTraP2, band interpolation and Boltzmann transport (12 atoms, 6 bands, 755 irreducible k-points): 34 s on 4 vCPUs (Intel Xeon).", "Together these used 56 vCPU-minutes."]}}